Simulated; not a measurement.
{"formula": "RbK(NO3)2", "space_group": "C2/c", "property": "lattice thermal conductivity", "of": {"temperature_K": 300}, "method": {"name": "the phonons' Boltzmann equation with three-phonon, four-phonon and isotope scattering, and wave-like tunnelling between branches, on forces from r²SCAN", "program": "The DFT code, phono3py 4.13 and FourPhonon 1.3, with our own scripts for the force constants", "known_error": "In our tests near 300 K, some in PBEsol, crystals that were too anharmonic for this method or had imaginary modes came out at 0.3 to 4 times the measured value."}, "notes": ["Rb and K are ordered here on sites with like surroundings, over which a real sample may mix them at random. The conductivity is the ordered model's. Scattering by disorder is left out, so the disordered alloy's may be several times lower, above all where it mixes unlike masses.", "An element's sites are numbered in the order in which the structure lists them.", "Wavevectors q are in the reciprocal axes of the conventional cell.", "The remaining notes are on the crystal's structure and ground state.", "The gap in r²SCAN is typically 20 to 30% too narrow, by our tests."], "caution": "Some of these results are doubtful; see the notes after them.", "values": {"conductivity_W_per_m_K": null}, "structure": {"cell": {"a": 9.031, "b": 10.976, "c": 7.353, "beta": 110}, "sites": [["Rb", "4e", 0, 0.141, 0.25], ["K", "4e", 0, 0.6033, 0.25], ["N", "8f", 0.2432, 0.3778, 0.2816], ["O", "8f", 0.1162, 0.3787, 0.1414], ["O", "8f", 0.182, 0.2196, 0.6671], ["O", "8f", 0.2062, 0.0255, 0.6271]], "relaxed_in": "r²SCAN", "starting_structure": "a calculated one from the Alexandria database"}, "ground_state": {"method": "r²SCAN", "program": "dft", "energy_above_hull_meV_per_atom": 8, "magnetic_order": "none"}, "notes_on_the_results": {"notes": ["The conductivity isn't settled, since the calculation gives its phonons a mean width of 76.5% of their frequencies, counting none as over 100%, which is too wide for the method, whose limit is 8%. That width may be the method's error, since the crystal has stiff bonds, with phonons up to 1457 cm⁻¹, and where such bonds swing, as in a molecular ion, this method can overstate four-phonon scattering. Without four-phonon scattering, whose calculated rates are unsure once they are so high, the mean width would be 6.2%. The fitted force constants give no imaginary phonon.", "The solution itself came to 0.75 W/(m K), as a mean over directions. That and the figures below may be far off, and count as no values. In our tests, crystals that were too anharmonic mostly came out at 0.4 to 0.9 times their measured conductivities, but CuI at 4 times. The force constants were fitted to the forces in 70 randomly displaced supercells, with Born charges found by perturbation theory with r²SCAN.", "By direction, the solution came to 0.52 W/(m K) along a, 1.00 along b and 0.43 along c, and its principal values are 0.20, 1.00 and 1.05. The lowest lies 32° from c.", "The heat capacity is 1.64 MJ/(m³ K). In displacements as large as classical thermal motion's, the cubic forces are 15% of the harmonic ones. The strongest bonds set that figure, which says little of a loosely held atom. Over all the modes, most of which carry little heat, the phonons' widths are on average 76.5% of their frequencies, and would be 6.2% without four-phonon scattering. Four-phonon collisions make 79% of the scattering of those that carry the heat.", "Half of the heat is carried by phonons below 26 cm⁻¹, and nine tenths below 72, in a spectrum that reaches 1457 and whose widest gap runs from 192 to 717. Half is carried by free paths of over 1.5 nm, in modes that hold 0.49% of the heat capacity. Half is carried by phonons that are faster than 1.8 km/s, and half by those that live longer than 0.66 ps. These medians follow whichever modes still carry the heat, so more scattering can raise them. Those figures are of the mean over directions. In the worst one, half of the heat is carried by modes that hold 0.23% of the heat capacity, and the carriers' velocities have a median component that way of 1.1 km/s, and their lifetimes a median of 0.81 ps. In the best, those are 0.32%, 1.4 km/s and 0.63 ps.", "By frequency, in steps of 20 cm⁻¹ from zero, the shares of the heat are 30, 45, 12, 6, 2, 1 and 1%, with 4% above 140. By branch, counted from the lowest at each wavevector, the first 6 carry 25, 38, 16, 2, 3 and 3%, and the other 54 together 14%.", "These are the 8 modes with the largest shares of the heat on this mesh of 350 wavevectors, each with its number of equivalent wavevectors, its frequency, speed and lifetime, and their joint share: branch 2 at q = (1/5, 1/5, −1/7), ×4, 16 cm⁻¹, 2.2 km/s, 3.1 ps, 5.6%; branch 2 at q = (0, 1/5, 1/7), ×4, 22 cm⁻¹, 2.6 km/s, 1.9 ps, 4.3%; branch 2 at q = (0, 0, 1/7), ×2, 11 cm⁻¹, 1.5 km/s, 6.7 ps, 3.1%; branch 2 at q = (1/5, 1/5, 0), ×4, 22 cm⁻¹, 2.8 km/s, 1.00 ps, 3.0%; branch 1 at q = (1/5, 0, −1/7), ×2, 12 cm⁻¹, 1.9 km/s, 3.3 ps, 2.9%; branch 2 at q = (1/5, 0, −1/7), ×2, 16 cm⁻¹, 2.0 km/s, 3.1 ps, 2.8%; branch 1 at q = (0, 0, 1/7), ×2, 10 cm⁻¹, 1.4 km/s, 6.4 ps, 2.7%; branch 3 at q = (0, 1/5, 0), ×2, 21 cm⁻¹, 3.4 km/s, 1.2 ps, 2.7%. The modes nearest Γ also stand for the longer waves that the mesh misses, so their shares, and those of the lowest frequencies, depend on the mesh. The four-phonon rates are sampled at random, so the lifetime and share of a mode that is scattered mostly that way can be far off.", "It would be 54% higher without four-phonon scattering, the same with one isotope of each element, and the same by relaxation times, which treat every collision as resisting the flow. Tunnelling between modes gives 92% of it, or 0.69 W/(m K), which is left out of the shares of the heat above. In grains of 100 nm, whose walls scatter every phonon, it is 0.75 W/(m K), or 100% as much. That includes 0.69 W/(m K) of tunnelling, which was calculated again with the walls' scattering added to the modes' widths. Of the heat in those grains, tunnelling aside, half is carried below 27 cm⁻¹ and nine tenths below 74, and the lowest three branches carry 78%. With tunnelling, the conductivity within such a grain is 0.52 W/(m K) along a, 1.00 along b and 0.43 along c. Tunnelling isn't calculated again for the mean values without four-phonon scattering and with one isotope of each element, but is held at 0.69 W/(m K).", "By the fitted force constants, the lowest optical mode at Γ is 47 cm⁻¹, moving the atoms mostly along b, with 41% of its kinetic energy on O (20% on O1 and 11% on O3), 31% on Rb, 16% on K and 12% on N; and the lowest mode of the waves that double the cell, at q = (0, 0, 1/2), is 26 cm⁻¹, with 40% of its kinetic energy on O (18% on O1 and 13% on O3), 31% on Rb, 18% on K and 11% on N. Under 40 cm⁻¹ the fit can be off by tens of cm⁻¹, and can hide a weak instability. A mode can be low because its atoms are heavy, so these shares needn't show which atom is held most loosely.", "At 300 K its phonons are strongly damped. Heat then also shifts their frequencies, which is left out, and can change the value by a third or more. The widths and the four-phonon share may be too high, and the conductivity too low, since the crystal has stiff bonds, with phonons up to 1457 cm⁻¹, and where such bonds swing, as in a molecular ion, this method can overstate four-phonon scattering.", "A separate calculation of its harmonic spectrum, by frozen waves, found no imaginary mode at its own wavevectors."]}, "run_times": {"this_property": ["Drawing of randomly displaced supercells: 2 s on 4 vCPUs (AMD EPYC).", "r²SCAN single point, 60 runs: from 5 s (60 atoms, 6 k-points) to 26 s (100 atoms, 2×2×2 k-mesh) on 16 vCPUs, summing to 12 min.", "r²SCAN single point, 14 runs (60 atoms, 4 k-points): 26 to 55 s each on 4 vCPUs (Intel Xeon), summing to 8.6 min.", "r²SCAN DFPT permittivity and Born charges with their ground state (20 atoms, 36 k-points, further k-points of its own for the field's response): 42 s on 16 vCPUs (Intel Xeon).", "phono3py and FourPhonon, phonon Boltzmann transport with three-phonon scattering and randomly sampled four-phonon processes, after a fit of force constants to given forces (20 atoms, 350 three-phonon q-points): 4.8 min on 16 vCPUs (Intel Xeon).", "Together these used 5.3 vCPU-hours."]}}